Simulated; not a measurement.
{"material": "amorphous Si₀.₉La₀.₁O₁.₄₂N₀.₃₅ on GaAs", "family": "amorphous insulators on silicon, germanium and other cubic channels", "design": {"channel": "GaAs", "host": "Si", "guest": "La", "share": 0.1, "nitrogen": 0.2}, "what": "one periodic stack of amorphous Si₀.₉La₀.₁O₁.₄₂N₀.₃₅ and GaAs(001), with two interfaces", "formula": "Ga48La5As40N21O84Si48", "method": "A stack is periodic, with two abrupt interfaces on GaAs(001), and has no native oxide, interlayer, hydrogen or fixed charge. Both of the channel's faces end in Ga. The insulator has just enough extra anions to take the electrons of the faces' cut bonds. The insulator was melted and quenched between the faces by the learned potential PET-MAD, with every mass set to 25 u, under restraints that keep the channel whole, its back bonds free of anions, the anions apart and the film unpolarised. Then r²SCAN relaxed it for up to about eight steps at one k-point, with the channel's inner planes held, and lined up the two sides by the potentials at their atoms. The insulator's edges are medians over 6 cells of the glass alone, which PET-MAD quenched and r²SCAN relaxed. They are from PBE0 with 1/ε∞ of exact exchange, in one snapshot of PET-MAD's zero-point and 300 K vibrations. The channel's edges are HSE06's at r²SCAN's lattice, with the valence edge raised as spin–orbit coupling raises r²SCAN's. The code is our DFT code, but for the channel's lattice and spin–orbit shift and the glass's ε∞, which are VASP's.", "check_against_measurements": {"summary": "This method failed its check, against internal photoemission from one group on 12 channels and photoemission from seven groups on silicon. Between channels, a change in the insulator's conduction edge over the channel's valence edge was 0.68 eV off (root mean square), where 0.5 was allowed and predicting no change gives 0.70. A change of insulator was 0.69 eV off for electrons, against 0.64, and 0.87 for holes, against 0.92. Without silica, both were about twice as far off as predicting no change. Against internal photoemission, the conduction edges of insulators other than silica lay 0.5 eV too low on silicon, on average, and 0.5 eV too high on germanium. Barriers for holes were 0.7 eV too high on average, and Al₂O₃'s and HfO₂'s on silicon 0.9 to 2.3 eV too high. Nine of the alloy channels weren't compared, SiGe among them. The channel's gap, which the barrier for electrons subtracts, is unchecked, as are the density, the permittivity and the bonds.", "properties": {}}, "caveats": ["The potential feels no long-range field, and it sets where the ions near the interface end up, and so the interface's dipole. Melting eight pairs again in r²SCAN moved their mean barriers by up to 0.7 eV, and the standard errors leave that out.", "A stack has a gap if r²SCAN gives it over 0.3 eV at its one k-point. The others are averaged in, and the mean is unsound if they are the majority.", "By our own rule, a cell is partly crystallised if its cations' strongest Bragg peak is over half a perfect crystal's. Glassy ones have 0.15 to 0.4 of it, and some lie between.", "The hybrid's gaps of these glasses can miss those of real films by about 2 eV either way. Silica's is 9.9 eV against a measured 8.9 (Afanas'ev and Stesmans, 2000)."], "this_stack": {"electron_barrier_ev": 3.573, "hole_barrier_ev": 2.165, "r2scan_gap_at_one_k_point_ev": 0.34}, "mean_of_all_stacks": {"electron_barrier_ev": 3.13, "hole_barrier_ev": 2.609, "percent_with_a_gap": 80.0}, "partly_crystallised": false, "strongest_bragg_peak_of_the_cations": 0.204, "mean_atom_of_the_channel_faces": {"bonds_to_insulator_anions": 1.75, "bonds_to_insulator_cations": 0.25, "bonds_along_the_face": 0.0, "share_with_under_four_bonds": 0.25}, "largest_force_left_ev_angstrom": 0.036, "quench_ps": 13.8, "structure_from_learned_potential": {"lattice_angstrom": [[11.336, 0.0, 0.0], [0.0, 11.336, 0.0], [0.0, 0.0, 33.897]], "sites_fractional": [["Ga", 0.9964, 0.9699, 0.4233], ["Ga", 0.2676, 0.2488, 0.4428], ["Ga", 0.9689, 0.462, 0.4178], ["Ga", 0.2693, 0.7534, 0.4085], ["Ga", 0.4712, 0.0096, 0.412], ["Ga", 0.7702, 0.274, 0.4191], ["Ga", 0.501, 0.4699, 0.4162], ["Ga", 0.7465, 0.7616, 0.4078], ["As", 0.1309, 0.3701, 0.3827], ["As", 0.3524, 0.1388, 0.3744], ["As", 0.1224, 0.8702, 0.3747], ["As", 0.3776, 0.6051, 0.3735], ["As", 0.6335, 0.3681, 0.372], ["As", 0.8812, 0.1188, 0.3826], ["As", 0.6127, 0.8854, 0.3735], ["As", 0.8719, 0.6174, 0.3768], ["Ga", 0.0036, 0.2495, 0.3381], ["Ga", 0.2487, 0.0012, 0.3336], ["Ga", 0.9976, 0.7454, 0.3341], ["Ga", 0.2395, 0.4936, 0.3346], ["Ga", 0.4952, 0.2435, 0.3342], ["Ga", 0.753, 0.0043, 0.3354], ["Ga", 0.4969, 0.7445, 0.3339], ["Ga", 0.7484, 0.4988, 0.3323], ["As", 0.125, 0.125, 0.2926], ["As", 0.375, 0.375, 0.2926], ["As", 0.125, 0.625, 0.2926], ["As", 0.375, 0.875, 0.2926], ["As", 0.625, 0.125, 0.2926], ["As", 0.875, 0.375, 0.2926], ["As", 0.625, 0.625, 0.2926], ["As", 0.875, 0.875, 0.2926], ["Ga", 0.0, 0.0, 0.2508], ["Ga", 0.25, 0.25, 0.2508], ["Ga", 0.0, 0.5, 0.2508], ["Ga", 0.25, 0.75, 0.2508], ["Ga", 0.5, 0.0, 0.2508], ["Ga", 0.75, 0.25, 0.2508], ["Ga", 0.5, 0.5, 0.2508], ["Ga", 0.75, 0.75, 0.2508], ["As", 0.125, 0.375, 0.209], ["As", 0.375, 0.125, 0.209], ["As", 0.125, 0.875, 0.209], ["As", 0.375, 0.625, 0.209], ["As", 0.625, 0.375, 0.209], ["As", 0.875, 0.125, 0.209], ["As", 0.625, 0.875, 0.209], ["As", 0.875, 0.625, 0.209], ["Ga", 0.0, 0.25, 0.1672], ["Ga", 0.25, 0.0, 0.1672], ["Ga", 0.0, 0.75, 0.1672], ["Ga", 0.25, 0.5, 0.1672], ["Ga", 0.5, 0.25, 0.1672], ["Ga", 0.75, 0.0, 0.1672], ["Ga", 0.5, 0.75, 0.1672], ["Ga", 0.75, 0.5, 0.1672], ["As", 0.125, 0.125, 0.1254], ["As", 0.375, 0.375, 0.1254], ["As", 0.125, 0.625, 0.1254], ["As", 0.375, 0.875, 0.1254], ["As", 0.625, 0.125, 0.1254], ["As", 0.875, 0.375, 0.1254], ["As", 0.625, 0.625, 0.1254], ["As", 0.875, 0.875, 0.1254], ["Ga", 0.9972, 0.0063, 0.0817], ["Ga", 0.2507, 0.2451, 0.082], ["Ga", 0.0011, 0.5002, 0.0864], ["Ga", 0.2522, 0.7489, 0.0841], ["Ga", 0.4992, 0.0017, 0.0825], ["Ga", 0.747, 0.2491, 0.0829], ["Ga", 0.4982, 0.5026, 0.0835], ["Ga", 0.748, 0.7559, 0.0872], ["As", 0.1246, 0.3851, 0.0423], ["As", 0.3641, 0.1058, 0.0368], ["As", 0.1185, 0.8673, 0.0419], ["As", 0.3983, 0.6486, 0.0422], ["As", 0.6242, 0.3759, 0.0397], ["As", 0.8743, 0.1403, 0.0366], ["As", 0.6518, 0.8941, 0.0437], ["As", 0.865, 0.6221, 0.0495], ["Ga", 0.9639, 0.3115, 0.9996], ["Ga", 0.241, 0.9555, 0.9914], ["Ga", 0.9773, 0.7437, 0.0064], ["Ga", 0.2645, 0.5192, 0.0117], ["Ga", 0.496, 0.2396, 0.0044], ["Ga", 0.7779, 0.9933, 0.9913], ["Ga", 0.5786, 0.7531, 0.9992], ["Ga", 0.7458, 0.5215, 0.0009], ["O", 0.0808, 0.9993, 0.4675], ["O", 0.4321, 0.1759, 0.6527], ["Si", 0.1192, 0.1814, 0.9441], ["Si", 0.2171, 0.4142, 0.9303], ["O", 0.4918, 0.4398, 0.7703], ["O", 0.4698, 0.5984, 0.7151], ["O", 0.2147, 0.2382, 0.7823], ["O", 0.0837, 0.8288, 0.6431], ["Si", 0.1489, 0.9602, 0.5077], ["O", 0.064, 0.1024, 0.7455], ["O", 0.7413, 0.6835, 0.6099], ["O", 0.2262, 0.5027, 0.6687], ["N", 0.8169, 0.2192, 0.6139], ["O", 0.575, 0.4506, 0.9345], ["Si", 0.4073, 0.5467, 0.7538], ["O", 0.9288, 0.7624, 0.5744], ["Si", 0.582, 0.3244, 0.763], ["Si", 0.7569, 0.339, 0.5854], ["O", 0.0148, 0.8785, 0.9113], ["La", 0.8556, 0.056, 0.8187], ["N", 0.9811, 0.6749, 0.9551], ["O", 0.3925, 0.1304, 0.7208], ["Si", 0.7491, 0.0009, 0.5428], ["Si", 0.9279, 0.146, 0.5885], ["Si", 0.8901, 0.5951, 0.7991], ["O", 0.8683, 0.6161, 0.6706], ["O", 0.7106, 0.2584, 0.92], ["O", 0.6021, 0.6012, 0.5222], ["Si", 0.0046, 0.7333, 0.5356], ["O", 0.7798, 0.9394, 0.5003], ["N", 0.6126, 0.3131, 0.575], ["O", 0.8707, 0.856, 0.4358], ["N", 0.5502, 0.2146, 0.7965], ["O", 0.6454, 0.624, 0.8893], ["Si", 0.9168, 0.7953, 0.9335], ["Si", 0.615, 0.2239, 0.8412], ["O", 0.2706, 0.5038, 0.7459], ["Si", 0.3093, 0.8551, 0.8582], ["O", 0.2038, 0.6879, 0.598], ["O", 0.7281, 0.8886, 0.5717], ["Si", 0.9894, 0.3178, 0.6879], ["O", 0.4519, 0.6591, 0.9324], ["Si", 0.4104, 0.7975, 0.9392], ["O", 0.1071, 0.1775, 0.8955], ["O", 0.3952, 0.8508, 0.8951], ["O", 0.38, 0.8812, 0.4297], ["N", 0.4379, 0.1384, 0.5795], ["N", 0.6851, 0.2728, 0.4673], ["N", 0.6583, 0.6324, 0.9728], ["Si", 0.1851, 0.1141, 0.8613], ["O", 0.8455, 0.0279, 0.7542], ["Si", 0.1875, 0.5725, 0.5684], ["O", 0.8896, 0.4574, 0.8111], ["O", 0.8787, 0.8658, 0.9746], ["N", 0.8762, 0.3788, 0.4516], ["Si", 0.9559, 0.5354, 0.9386], ["O", 0.3866, 0.8806, 0.7402], ["N", 0.8124, 0.3592, 0.5391], ["O", 0.8214, 0.7669, 0.8998], ["O", 0.6388, 0.0869, 0.5396], ["Si", 0.7633, 0.5743, 0.6405], ["O", 0.4359, 0.5687, 0.6421], ["O", 0.1402, 0.4454, 0.5867], ["O", 0.1431, 0.0629, 0.5407], ["Si", 0.3427, 0.8005, 0.7764], ["Si", 0.9204, 0.5576, 0.7109], ["Si", 0.5474, 0.1931, 0.5533], ["N", 0.9041, 0.1898, 0.692], ["N", 0.1872, 0.7595, 0.8574], ["Si", 0.3529, 0.8259, 0.4748], ["Si", 0.3524, 0.4505, 0.6529], ["N", 0.2855, 0.3944, 0.8883], ["O", 0.4976, 0.24, 0.9519], ["O", 0.0235, 0.6447, 0.8054], ["La", 0.3692, 0.0946, 0.7849], ["O", 0.6464, 0.5532, 0.6665], ["Si", 0.3644, 0.2238, 0.6113], ["Si", 0.8113, 0.8022, 0.598], ["O", 0.1575, 0.058, 0.9616], ["O", 0.7803, 0.4561, 0.6136], ["O", 0.7009, 0.7456, 0.4646], ["Si", 0.1115, 0.3129, 0.6022], ["Si", 0.942, 0.0688, 0.7224], ["Si", 0.5393, 0.2358, 0.4677], ["N", 0.7561, 0.2754, 0.837], ["O", 0.2888, 0.827, 0.9628], ["O", 0.385, 0.368, 0.6912], ["O", 0.7107, 0.0355, 0.945], ["O", 0.1979, 0.9695, 0.8749], ["O", 0.5281, 0.1034, 0.4506], ["Si", 0.7876, 0.1664, 0.6602], ["O", 0.2889, 0.9273, 0.5004], ["Si", 0.7857, 0.6381, 0.8793], ["Si", 0.1575, 0.0592, 0.5892], ["O", 0.8884, 0.4501, 0.9753], ["Si", 0.7919, 0.3469, 0.4923], ["N", 0.3209, 0.1614, 0.8553], ["O", 0.5164, 0.8565, 0.9635], ["La", 0.9181, 0.3181, 0.8815], ["Si", 0.0905, 0.8675, 0.8723], ["Si", 0.5284, 0.634, 0.6739], ["Si", 0.5806, 0.5937, 0.9312], ["Si", 0.5753, 0.3156, 0.9206], ["O", 0.6825, 0.0856, 0.6696], ["Si", 0.0839, 0.1915, 0.7833], ["O", 0.2771, 0.5077, 0.9601], ["O", 0.4782, 0.7766, 0.4908], ["O", 0.8033, 0.6593, 0.8311], ["N", 0.0179, 0.0453, 0.6124], ["O", 0.8653, 0.1101, 0.8892], ["Si", 0.9861, 0.9307, 0.6453], ["Si", 0.445, 0.2385, 0.696], ["Si", 0.1713, 0.4801, 0.7125], ["O", 0.0782, 0.6132, 0.5389], ["Si", 0.1097, 0.7541, 0.8124], ["O", 0.0154, 0.2495, 0.5724], ["Si", 0.3688, 0.2892, 0.8724], ["O", 0.557, 0.7691, 0.6687], ["O", 0.8594, 0.6061, 0.752], ["O", 0.5683, 0.2767, 0.7176], ["O", 0.3116, 0.5518, 0.5473], ["O", 0.395, 0.6648, 0.7816], ["Si", 0.7334, 0.1157, 0.9068], ["N", 0.9465, 0.2437, 0.7946], ["O", 0.6467, 0.0964, 0.8672], ["N", 0.3682, 0.3726, 0.6119], ["O", 0.8953, 0.4182, 0.7022], ["O", 0.194, 0.779, 0.7757], ["N", 0.5197, 0.2972, 0.8742], ["O", 0.0737, 0.4556, 0.9271], ["O", 0.9052, 0.7265, 0.5003], ["O", 0.2283, 0.9369, 0.5969], ["O", 0.2096, 0.287, 0.9555], ["O", 0.9766, 0.9676, 0.691], ["N", 0.8688, 0.5288, 0.8986], ["La", 0.4559, 0.9386, 0.6779], ["O", 0.4535, 0.3307, 0.4423], ["O", 0.8559, 0.879, 0.635], ["O", 0.2597, 0.7247, 0.4614], ["Si", 0.2131, 0.8122, 0.6229], ["O", 0.0171, 0.8652, 0.83], ["O", 0.5526, 0.5942, 0.4446], ["Si", 0.8257, 0.3331, 0.797], ["O", 0.4903, 0.2466, 0.512], ["O", 0.0615, 0.5737, 0.7165], ["Si", 0.5764, 0.6718, 0.4834], ["O", 0.0876, 0.8428, 0.5251], ["O", 0.8668, 0.076, 0.552], ["O", 0.7231, 0.3633, 0.7646], ["O", 0.0928, 0.0986, 0.8244], ["La", 0.4884, 0.5045, 0.5711], ["O", 0.3191, 0.8189, 0.6531], ["N", 0.3672, 0.889, 0.8161], ["O", 0.0381, 0.3301, 0.6434], ["N", 0.2135, 0.1945, 0.6058], ["O", 0.9869, 0.2296, 0.9538], ["Si", 0.8193, 0.82, 0.4799], ["O", 0.107, 0.3484, 0.7146]]}, "structure_after_r2scan": {"lattice_angstrom": [[11.336, 0.0, 0.0], [0.0, 11.336, 0.0], [0.0, 0.0, 33.897]], "sites_fractional": [["Ga", 0.9992, 0.9729, 0.423], ["Ga", 0.2696, 0.2516, 0.4442], ["Ga", 0.972, 0.4626, 0.4176], ["Ga", 0.2705, 0.7558, 0.4085], ["Ga", 0.4744, 0.0113, 0.4116], ["Ga", 0.7725, 0.2789, 0.4186], ["Ga", 0.5018, 0.4758, 0.416], ["Ga", 0.7491, 0.7634, 0.4076], ["As", 0.1318, 0.3684, 0.3827], ["As", 0.3542, 0.1412, 0.3748], ["As", 0.1245, 0.8727, 0.3747], ["As", 0.3769, 0.6067, 0.3735], ["As", 0.635, 0.3722, 0.3722], ["As", 0.882, 0.1217, 0.3831], ["As", 0.6148, 0.8861, 0.3737], ["As", 0.8747, 0.6191, 0.3773], ["Ga", 0.0036, 0.2503, 0.3378], ["Ga", 0.251, 0.0036, 0.3337], ["Ga", 0.9994, 0.7472, 0.3341], ["Ga", 0.239, 0.4924, 0.3345], ["Ga", 0.4966, 0.2454, 0.3344], ["Ga", 0.7547, 0.006, 0.3355], ["Ga", 0.4974, 0.7454, 0.3341], ["Ga", 0.751, 0.5012, 0.3323], ["As", 0.125, 0.125, 0.2926], ["As", 0.375, 0.375, 0.2926], ["As", 0.125, 0.625, 0.2926], ["As", 0.375, 0.875, 0.2926], ["As", 0.625, 0.125, 0.2926], ["As", 0.875, 0.375, 0.2926], ["As", 0.625, 0.625, 0.2926], ["As", 0.875, 0.875, 0.2926], ["Ga", 0.0, 0.0, 0.2508], ["Ga", 0.25, 0.25, 0.2508], ["Ga", 0.0, 0.5, 0.2508], ["Ga", 0.25, 0.75, 0.2508], ["Ga", 0.5, 0.0, 0.2508], ["Ga", 0.75, 0.25, 0.2508], ["Ga", 0.5, 0.5, 0.2508], ["Ga", 0.75, 0.75, 0.2508], ["As", 0.125, 0.375, 0.209], ["As", 0.375, 0.125, 0.209], ["As", 0.125, 0.875, 0.209], ["As", 0.375, 0.625, 0.209], ["As", 0.625, 0.375, 0.209], ["As", 0.875, 0.125, 0.209], ["As", 0.625, 0.875, 0.209], ["As", 0.875, 0.625, 0.209], ["Ga", 0.0, 0.25, 0.1672], ["Ga", 0.25, 0.0, 0.1672], ["Ga", 0.0, 0.75, 0.1672], ["Ga", 0.25, 0.5, 0.1672], ["Ga", 0.5, 0.25, 0.1672], ["Ga", 0.75, 0.0, 0.1672], ["Ga", 0.5, 0.75, 0.1672], ["Ga", 0.75, 0.5, 0.1672], ["As", 0.125, 0.125, 0.1254], ["As", 0.375, 0.375, 0.1254], ["As", 0.125, 0.625, 0.1254], ["As", 0.375, 0.875, 0.1254], ["As", 0.625, 0.125, 0.1254], ["As", 0.875, 0.375, 0.1254], ["As", 0.625, 0.625, 0.1254], ["As", 0.875, 0.875, 0.1254], ["Ga", 0.9972, 0.0055, 0.0816], ["Ga", 0.2516, 0.2433, 0.0818], ["Ga", 0.0027, 0.4983, 0.0863], ["Ga", 0.2524, 0.7488, 0.0837], ["Ga", 0.4999, 0.0008, 0.0823], ["Ga", 0.7472, 0.248, 0.0828], ["Ga", 0.4992, 0.5012, 0.0833], ["Ga", 0.7488, 0.7549, 0.087], ["As", 0.1239, 0.3814, 0.0417], ["As", 0.3618, 0.1016, 0.0366], ["As", 0.1166, 0.865, 0.0419], ["As", 0.3982, 0.6466, 0.0416], ["As", 0.6244, 0.3743, 0.0394], ["As", 0.8729, 0.1363, 0.0367], ["As", 0.6503, 0.8913, 0.0436], ["As", 0.8643, 0.6184, 0.0497], ["Ga", 0.962, 0.3065, 0.9996], ["Ga", 0.2388, 0.9511, 0.9909], ["Ga", 0.9756, 0.7404, 0.0067], ["Ga", 0.2619, 0.518, 0.0111], ["Ga", 0.4934, 0.2374, 0.0049], ["Ga", 0.7759, 0.9879, 0.991], ["Ga", 0.5725, 0.7486, 0.9998], ["Ga", 0.7452, 0.5191, 0.0005], ["O", 0.0808, 0.9978, 0.4682], ["O", 0.4343, 0.1814, 0.6523], ["Si", 0.1161, 0.1779, 0.944], ["Si", 0.2123, 0.4106, 0.93], ["O", 0.492, 0.4391, 0.7719], ["O", 0.4751, 0.5967, 0.7169], ["O", 0.21, 0.2455, 0.7852], ["O", 0.0851, 0.8313, 0.6408], ["Si", 0.1519, 0.9621, 0.508], ["O", 0.0684, 0.1057, 0.7462], ["O", 0.7426, 0.6895, 0.6119], ["O", 0.2292, 0.5092, 0.6691], ["N", 0.8219, 0.2245, 0.6148], ["O", 0.573, 0.4469, 0.9358], ["Si", 0.4096, 0.5474, 0.7555], ["O", 0.9266, 0.7637, 0.5737], ["Si", 0.5792, 0.322, 0.7641], ["Si", 0.7614, 0.3425, 0.5874], ["O", 0.0128, 0.8733, 0.9121], ["La", 0.8506, 0.0506, 0.818], ["N", 0.9788, 0.6694, 0.9557], ["O", 0.3872, 0.1328, 0.7202], ["Si", 0.7524, 0.0032, 0.5429], ["Si", 0.9321, 0.1508, 0.5887], ["Si", 0.8886, 0.5902, 0.7999], ["O", 0.8723, 0.6191, 0.6716], ["O", 0.707, 0.2536, 0.9204], ["O", 0.6066, 0.6096, 0.5227], ["Si", 0.0068, 0.7377, 0.5357], ["O", 0.7851, 0.9426, 0.5007], ["N", 0.6171, 0.3144, 0.5748], ["O", 0.8714, 0.861, 0.4349], ["N", 0.5447, 0.2123, 0.797], ["O", 0.6418, 0.6201, 0.8898], ["Si", 0.9149, 0.7896, 0.9339], ["Si", 0.6104, 0.2203, 0.8416], ["O", 0.2735, 0.5059, 0.7465], ["Si", 0.3073, 0.8517, 0.8589], ["O", 0.2083, 0.6929, 0.5969], ["O", 0.7279, 0.8923, 0.5722], ["Si", 0.9958, 0.3208, 0.6878], ["O", 0.4495, 0.6548, 0.9338], ["Si", 0.4069, 0.793, 0.9396], ["O", 0.1045, 0.1724, 0.8955], ["O", 0.394, 0.847, 0.8957], ["O", 0.3811, 0.8841, 0.4293], ["N", 0.4471, 0.1476, 0.5807], ["N", 0.6853, 0.2774, 0.4671], ["N", 0.6563, 0.6305, 0.9733], ["Si", 0.1845, 0.1087, 0.8617], ["O", 0.8507, 0.0268, 0.7531], ["Si", 0.1903, 0.5778, 0.5676], ["O", 0.8864, 0.4523, 0.8114], ["O", 0.877, 0.8606, 0.9752], ["N", 0.8791, 0.3821, 0.4525], ["Si", 0.9525, 0.5303, 0.9387], ["O", 0.3814, 0.878, 0.7406], ["N", 0.8033, 0.362, 0.5396], ["O", 0.8185, 0.7612, 0.9006], ["O", 0.6421, 0.0893, 0.5385], ["Si", 0.766, 0.5795, 0.6419], ["O", 0.4401, 0.5733, 0.6435], ["O", 0.1451, 0.4505, 0.5864], ["O", 0.1482, 0.067, 0.5405], ["Si", 0.3395, 0.7991, 0.7774], ["Si", 0.9233, 0.5587, 0.7118], ["Si", 0.5529, 0.1957, 0.5516], ["N", 0.9114, 0.1923, 0.6922], ["N", 0.1864, 0.7548, 0.8587], ["Si", 0.3557, 0.8291, 0.4744], ["Si", 0.3549, 0.4565, 0.6537], ["N", 0.2832, 0.391, 0.8885], ["O", 0.4948, 0.2373, 0.9527], ["O", 0.022, 0.6375, 0.8075], ["La", 0.3613, 0.0939, 0.7849], ["O", 0.6505, 0.5559, 0.6681], ["Si", 0.3678, 0.2316, 0.6116], ["Si", 0.8128, 0.8069, 0.5985], ["O", 0.1546, 0.0553, 0.9622], ["O", 0.7807, 0.4614, 0.6144], ["O", 0.7046, 0.7498, 0.4648], ["Si", 0.1145, 0.3182, 0.6015], ["Si", 0.9487, 0.0705, 0.7223], ["Si", 0.5397, 0.2403, 0.4668], ["N", 0.7519, 0.2701, 0.8373], ["O", 0.2843, 0.8203, 0.9632], ["O", 0.3839, 0.3705, 0.6913], ["O", 0.7085, 0.0309, 0.945], ["O", 0.1958, 0.965, 0.8762], ["O", 0.5273, 0.1076, 0.4505], ["Si", 0.7932, 0.1717, 0.6613], ["O", 0.2917, 0.9298, 0.5004], ["Si", 0.782, 0.6331, 0.8798], ["Si", 0.1623, 0.0636, 0.5888], ["O", 0.8873, 0.4463, 0.976], ["Si", 0.7916, 0.3501, 0.4918], ["N", 0.3205, 0.1561, 0.8565], ["O", 0.5108, 0.8538, 0.9647], ["La", 0.9145, 0.3133, 0.8815], ["Si", 0.0889, 0.8623, 0.8731], ["Si", 0.532, 0.6357, 0.6759], ["Si", 0.5784, 0.59, 0.9318], ["Si", 0.5723, 0.3124, 0.921], ["O", 0.6866, 0.0935, 0.6707], ["Si", 0.0822, 0.191, 0.7852], ["O", 0.269, 0.507, 0.9597], ["O", 0.4822, 0.7824, 0.4904], ["O", 0.7998, 0.6529, 0.8317], ["N", 0.0236, 0.0516, 0.6124], ["O", 0.8611, 0.1047, 0.8889], ["Si", 0.9909, 0.9357, 0.6447], ["Si", 0.4433, 0.2408, 0.6963], ["Si", 0.1746, 0.484, 0.713], ["O", 0.0794, 0.6167, 0.5388], ["Si", 0.1086, 0.7473, 0.8138], ["O", 0.0168, 0.2559, 0.572], ["Si", 0.3661, 0.2861, 0.8724], ["O", 0.5595, 0.7712, 0.6712], ["O", 0.8599, 0.6041, 0.7528], ["O", 0.5652, 0.2768, 0.7185], ["O", 0.3143, 0.5572, 0.5461], ["O", 0.3968, 0.6656, 0.783], ["Si", 0.7292, 0.1113, 0.9066], ["N", 0.9438, 0.2385, 0.7971], ["O", 0.641, 0.0925, 0.8676], ["N", 0.3743, 0.38, 0.6121], ["O", 0.8999, 0.4196, 0.7021], ["O", 0.1917, 0.7731, 0.7768], ["N", 0.5168, 0.2951, 0.8747], ["O", 0.0687, 0.4492, 0.9267], ["O", 0.9127, 0.7331, 0.4988], ["O", 0.2348, 0.9431, 0.5978], ["O", 0.2056, 0.2841, 0.9556], ["O", 0.9859, 0.9707, 0.6906], ["N", 0.864, 0.5233, 0.8993], ["La", 0.4548, 0.9386, 0.68], ["O", 0.4549, 0.3367, 0.4425], ["O", 0.8595, 0.8866, 0.6345], ["O", 0.2633, 0.7267, 0.4616], ["Si", 0.2166, 0.8159, 0.6224], ["O", 0.0152, 0.8591, 0.831], ["O", 0.5562, 0.5978, 0.4451], ["Si", 0.8225, 0.3279, 0.7976], ["O", 0.4932, 0.251, 0.5118], ["O", 0.0641, 0.5761, 0.7177], ["Si", 0.5804, 0.6776, 0.4833], ["O", 0.0924, 0.8472, 0.5279], ["O", 0.8684, 0.0793, 0.5532], ["O", 0.7211, 0.3579, 0.7651], ["O", 0.0953, 0.0921, 0.8243], ["La", 0.4904, 0.5153, 0.5709], ["O", 0.3201, 0.8187, 0.6535], ["N", 0.362, 0.8893, 0.8166], ["O", 0.0439, 0.3343, 0.6431], ["N", 0.2186, 0.2008, 0.6043], ["O", 0.9833, 0.2237, 0.954], ["Si", 0.8234, 0.8247, 0.4792], ["O", 0.1127, 0.3514, 0.7145]]}, "definitions": "The barrier for holes is the channel's valence edge less the insulator's, and that for electrons is the insulator's conduction edge less the channel's. By our own rule, the glass's valence edge passes over one filled level for every 20 anions, which in oxides usually puts it 0.2 to 0.7 eV under the highest, and with nitrogen can put it further. Its conduction edge passes over up to as many empty levels that are spread over fewer than ten atoms.", "run_times": ["r²SCAN and HSE06 on the channel's crystal in our DFT code (8 atoms): 46 s on 16 vCPUs (Intel Xeon).", "melt, quench and vibrations of the glass with PET-MAD, 6 runs (111 atoms): 949 to 2,438 s each on 4 vCPUs (AMD EPYC, Intel Xeon).", "r²SCAN relaxation of the glass in our DFT code, 6 runs (111 atoms): 104 to 341 s each on 16 vCPUs (AMD EPYC, Intel Xeon).", "levels of the glass in our DFT code, once with HSE06 and twice with dielectric-dependent PBE0, 6 runs (111 atoms): 205 to 1,278 s each on 16 vCPUs (AMD EPYC, Intel Xeon).", "melt and quench of the insulator on the channel with PET-MAD, 10 runs (246 atoms): 539 to 1,378 s each on 16 vCPUs (AMD EPYC, Intel Xeon).", "r²SCAN relaxation of the stack in our DFT code, 10 runs (246 atoms): 223 to 538 s each on 16 vCPUs (AMD EPYC, Intel Xeon)."]}